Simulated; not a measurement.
{"formula": "ZrO2", "space_group": "P2_1/c", "property": "point defect", "of": {"defect": "Co on Zr's site"}, "method": {"name": "HSE06 supercell at one k-point, with the atoms held where r²SCAN left them after a search in PBEsol, and corrected for its size", "program": "VASP 6.6.1, with our DFT code for the band gap and the permittivities, and pydefect 0.10.1 for the correction", "known_error": "Twelve levels of V to Ni in five semiconductors, none an oxide or halide, lay 0.2 eV too near the valence band on average and up to 0.75."}, "notes": ["Charges from +3 to −3 were calculated, in a supercell of 72 atoms whose images lie 9.6 Å apart. There, at one mean-value k-point, away from Γ, VASP relaxed 38 defect structures with PBEsol, and then, with r²SCAN, the best at each charge that the defect held. A relaxation stops, often at its first step in the second functional, once it is predicted to gain under 4 meV more in the first or 8 meV in the second, and that gain is counted. One that runs out of steps may have up to 50 meV left. The size correction (after Kumagai and Oba) uses a static permittivity of 17 to 23 by axis.", "Where Co has a partly filled d or f shell, its levels are less sure, since its structures and spins come from semilocal functionals, and a hybrid too can misplace such a shell.", "Only the nearest neighbours are listed, so longer bonds may be left out.", "The remaining notes are on the crystal's structure and ground state.", "The gap in r²SCAN is typically 20 to 30% too narrow, by our tests."], "caution": "Some of these results are doubtful; see the notes after them.", "structure": {"cell": {"a": 5.154, "b": 5.226, "c": 5.331, "beta": 99.41}, "sites": [["Zr", "4e", 0.2239, 0.0421, 0.2903], ["O", "4e", 0.0503, 0.7573, 0.0222], ["O", "4e", 0.4311, 0.1671, 0.6554]], "relaxed_in": "r²SCAN", "starting_structure": "a calculated one from the Open Quantum Materials Database"}, "values": {"host_band_gap_eV": 5.21, "stable_charges": [2, -1, -2], "transition_levels": [{"charges": "+2/-1", "above_valence_band_eV": 0.83, "below_conduction_band_eV": 4.37}, {"charges": "-1/-2", "above_valence_band_eV": 1.93, "below_conduction_band_eV": 3.28}]}, "ground_state": {"method": "r²SCAN", "program": "our DFT code", "energy_above_hull_meV_per_atom": 0, "magnetic_order": "none"}, "notes_on_the_results": {"notes": ["VASP then ran HSE06 on seven of the defect's structures and on the perfect cell, with the atoms held. Those are the states that were stable in r²SCAN or might become so, with any other spin that lay lowest in PBEsol but that neither of the two could hold, and the hybrid hasn't tested any other charge. The valence-band top is the perfect cell's highest level, moved by r²SCAN's step from its k-point to the true top, and the gap of 5.2 eV is HSE06's by our DFT code.", "As the Fermi level rises through the gap, the defect's charge goes from +2 to −1, then −2. (+2/−1) lies 0.83 eV above the valence-band top and 4.37 eV below the conduction-band bottom. It takes more than one electron at once (negative U), and there the charge +1 lies 0.54 eV higher and 0 lies 0.22 eV higher. (−1/−2) lies 1.93 eV above the valence-band top and 3.28 eV below the conduction-band bottom.", "Counting from the valence-band top, the study from r²SCAN's energies, in the same gap, has (+2/+1) at 0.67 eV; (+1/0) at 0.96 eV; (0/−1) at 1.40 eV; (−1/−2) at 2.37 eV; (−2/−3) at 5.07 eV.", "At a charge of −1, with four unpaired electrons and 80% of the atoms' spin on one Co, it has 6 O at 1.91 to 2.41 Å, where Zr had 7 O at 2.05 to 2.27 Å (of which 1 O is now 2.49 Å away). At a charge of −2, with three unpaired electrons and 93% of the atoms' spin on one Co, it has 7 O at 2.05 to 2.48 Å, where Zr had 7 O at 2.05 to 2.27 Å. At a charge of +2, with one unpaired electron and 82% of the atoms' spin on one Co, it has 6 O at 1.84 to 2.00 Å, where Zr had 7 O at 2.05 to 2.27 Å (of which 1 O is now 2.86 Å away), and lies 0.5 Å off the site, and one O atom has moved 0.9 Å towards the defect's site, and two O have formed a bond of 1.45 Å.", "At a charge of +2, HSE06 leaves a force of 1.4 eV/Å, net of any in the perfect cell, on an atom, so that state might gain up to some tenths of an eV by relaxing.", "In r²SCAN another spin lay about as low at a charge of 0. The hybrid may not have been run with that spin, so such a charge may be more stable than it seems here.", "HSE06 often makes so wide a gap too narrow, by a few tenths of an eV or, in the widest, by over 2 eV, so levels may lie further from one edge or both than is given, and one just inside the true gap may be missed.", "The remaining notes are on the crystal's structure and ground state.", "The crystal's relaxation moved far from the starting structure."]}, "run_times": {"this_property": ["Our DFT code, r²SCAN single point (12 atoms, 72 k-points): 22 s on 4 vCPUs (Intel Xeon).", "Our DFT code, HSE06 single point with band energies (12 atoms, 40 k-points, bands at 3 k-points): 31 s on 16 vCPUs (AMD EPYC).", "Our DFT code, r²SCAN single point with band energies (12 atoms, 126 k-points, bands at 4 k-points): 12 s on 4 vCPUs (Intel Xeon).", "Our DFT code, r²SCAN DFPT Γ-point phonons, permittivity and Born charges with their ground state (12 atoms, 72 k-points, further k-points of its own for the field's response): 23 s on 16 vCPUs (AMD EPYC).", "pydefect, finite-size charge corrections, 50 runs: 2 to 3 s each on 4 vCPUs, summing to 2.3 min.", "Its runs, timed or not, include those on the perfect crystal, and the semilocal search for the defect's structures."]}}